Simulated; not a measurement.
{"formula": "Sr3WN4", "space_group": "Pmn2_1", "property": "point defect", "of": {"defect": "N vacancy", "site": ["N", "2a", 0, 0.8161, 0.142]}, "method": {"name": "r²SCAN supercell at one k-point, searched from several starting structures in PBEsol, corrected for its size, and set against HSE06's band edges", "program": "VASP 6.6.1, with our DFT code for the band edges and the permittivity, and pydefect 0.10.1 for the correction", "known_error": "Seven anion vacancies' levels were 0.6 eV from measured ones on average; formation energies were 0.5 eV off for Schottky and Frenkel pairs, nearly all in halides, and a like calculation of neutral oxygen vacancies was 0.8 eV off."}, "notes": ["The remaining notes are on the crystal's structure and ground state.", "The gap in r²SCAN is typically 20 to 30% too narrow, by our tests."], "caution": "Some of these results are doubtful; see the notes after them.", "values": {"host_band_gap_eV": 3.13, "stable_charges": [1, 0], "further_charges_may_be_stable": true, "transition_levels": [{"charges": "+1/0", "above_valence_band_eV": null, "below_conduction_band_eV": null}], "formation_energy_with_fermi_level_at_valence_band_top_eV": {"+1": -1.11, "0": null}, "formation_energy_with_fermi_level_in_mid_gap_eV": 0.46, "growth_for_these_energies": {"favours_the_defect": "most", "chemical_potentials_from_elements_at_0_K_eV": {"N": -1.79}, "in_equilibrium_with": ["solid Sr₅W₂N₇ (structure by analogy)", "solid Sr₂N from the Materials Project"]}, "opposite_growth": {"chemical_potentials_from_elements_at_0_K_eV": {"N": -1.03}, "in_equilibrium_with": ["N₂ gas at 1000 K and 1 bar"], "adds_to_formation_energy_eV": 0.76}, "unpaired_electrons": {"+1": 0, "0": 1}}, "structure": {"cell": {"a": 7.922, "b": 6.885, "c": 5.69}, "sites": [["Sr", "2a", 0, 0.1437, 0], ["Sr", "4b", 0.2433, 0.3255, 0.4989], ["W", "2a", 0, 0.821, 0.4662], ["N", "2a", 0, 0.0878, 0.5459], ["N", "2a", 0, 0.8161, 0.142], ["N", "4b", 0.2023, 0.692, 0.5525]], "relaxed_in": "r²SCAN", "starting_structure": "a calculated one from the Open Quantum Materials Database"}, "ground_state": {"method": "r²SCAN", "program": "our DFT code", "energy_above_hull_meV_per_atom": 49, "magnetic_order": "none"}, "notes_on_the_results": {"notes": ["Charges from +3 to −1 were calculated, in a supercell of 64 atoms whose images lie 11.4 Å apart. There, at one mean-value k-point, away from Γ, VASP relaxed ten defect structures with PBEsol, and then, with r²SCAN, the best at each charge that the defect held. A relaxation stops, often at its first step in the second functional, once it is predicted to gain under 4 meV more in the first or 8 meV in the second, and that gain is counted. One that runs out of steps may have up to 50 meV left. The size correction (after Kumagai and Oba) uses a static permittivity of 8.9 to 11.7 by axis. Of three sites it is on the one that is lowest at a charge of +3, by 0.29 and 0.38 eV in PBEsol. Its other charges were started only there, and on another site its levels may differ.", "Aligned by the mean electrostatic potential, HSE06's valence-band top lies 0.49 eV below r²SCAN's, and its conduction-band bottom 0.16 eV above r²SCAN's, whose gap is 2.48 eV with the supercell's settings. These values leave out spin–orbit coupling, which hardly changes the ground state's gap. Unless it is said below, a deep level stays put while those edges move, so its depth changes by that edge's shift.", "It isn't known whether the defect can turn negative.", "At a charge of +1, its nearest W (at first 1.85 Å away) moves about 0.15 Å outwards. At a charge of 0 the defect has the localised electron. 38% of its orbital is on one W, with 7% on one N and 13% in all on two Sr nearby. The W's 3 bonds to N, of 1.86 Å, lengthen by 0.03 Å.", "The following capture's numbers are only for information, and aren't settled, since the energy of one of its two charges isn't. At a charge of 0 the defect can capture a hole from the valence-band top, which frees 2.29 eV. The atoms then move, by 2.2 amu^½ Å in mass-weighted distance, and give 0.45 eV to phonons, so the emission peaks at 1.84 eV. Of that relaxation, 0.20 eV is the correction for the cell's size, mostly for the ions' polarisation beyond it. The motion and its forces are only those within the cell. By the forces that set off that motion, the phonons' mean energy is 63 meV, and so the Huang–Rhys factor is 7.1. That makes the band 0.40 eV wide at half its height in the cold, and 0.43 eV at 300 K. The two states' parabolas cross 1.9 eV up, which is the classical barrier to capture without light. Any error in HSE06's gap passes into these energies.", "At a charge of 0 the electron is loosely trapped. In our tests such ones came out up to 1.1 eV deeper than in HSE06, so that charge's energy and levels aren't settled.", "These numbers aren't settled, and are only for information. With the Fermi level at the valence-band top, the formation energy came out at 1.18 eV at a charge of 0. A localised carrier's energy is from an orbital of the distorted cell without it, and moves with its band edge from r²SCAN to HSE06. Counted from the valence-band top, the runs put the level (+1/0) at 2.29 eV.", "N₂ is taken as no richer than at 1000 K and 1 bar, and all else is at 0 K. With the Fermi level less than 1.11 eV above the valence-band top its energy is below zero, so it would form until it had pushed the Fermi level back.", "HSE06 often makes so wide a gap too narrow, by a few tenths of an eV or, in the widest, by over 2 eV, so levels may lie further from one edge or both than is given, and one just inside the true gap may be missed. The edges' error also passes into the formation energies of charged states, and of those with a shallow or localised carrier.", "The remaining notes are on the crystal's structure and ground state.", "The crystal lies 49 meV per atom above another structure of this formula, one built by analogy with a form of Sr₃MoN₄, in space group C2/c."]}, "run_times": {"this_property": ["Our DFT code, r²SCAN single point (16 atoms, 36 k-points): 10 s on 4 vCPUs (AMD EPYC).", "Our DFT code, HSE06 single point with band energies (16 atoms, 36 k-points, bands at 1 k-point): 65 s on 16 vCPUs (AMD EPYC).", "Our DFT code, r²SCAN single point with band energies (16 atoms, 90 k-points, bands at 4 k-points): 20 s on 4 vCPUs (AMD EPYC).", "Our DFT code, r²SCAN DFPT Γ-point phonons, permittivity and Born charges with their ground state (16 atoms, 48 k-points, further k-points of its own for the field's response): 57 s on 16 vCPUs (AMD EPYC).", "pydefect, finite-size charge corrections, 15 runs: 2 to 7 s each on 4 vCPUs, summing to 48 s.", "Its runs, timed or not, include those on the perfect crystal, and any on an element, but not those behind its hull of competing phases."]}}